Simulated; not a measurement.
{"formula": "Nb8W2Mo", "space_group": "C2/m", "property": "orbital make-up of the electronic states", "method": {"name": "r²SCAN, with Löwdin's projections of the states", "program": "our DFT code", "known_error": "In our tests on 61 crystals, our DFT code and VASP agreed within 0.05 eV on a centre and 1 point on a share nine times in ten, but another choice of orbitals often changes a share by 10 to 60% of itself, and typically moves a centre by 0.1 eV, or by 0.3 for an early metal's d and 0.7 for a metal's p."}, "notes": ["Our DFT code projects the states on free atoms' orbitals, made orthogonal by Löwdin's method, and our own script averages over energy, so counts and shares are approximate.", "A shell's centre is the mean energy of the middle 80% of its filled states, over all its element's atoms, and its marks are the means around their 10% and 90% points. Its count includes its share of the bonds, so a formally empty shell has one too.", "Energies are from the Fermi level, and states are counted down to −17 eV. A shell may have gaps between its marks, so its centre is a mean and needn't be a level. Weight in a distant band can pull a mark far out, and the centre too.", "Densities of states are of both spins, and are converged to about 5%, except beside narrow peaks and in dips. Those at the Fermi level are averaged over about 0.1 eV, so beside a steep edge they take in its tail.", "The rest of the states lies in shells that aren't named, such as most elements' outer s, or in no orbital, as between the atoms. Most metals' empty p shells aren't projected on, so their neighbours' counts and shares take in part of that weight.", "These states are calculated without spin–orbit coupling, which would split W 5d."], "values": {"filled_shells": {"Nb 4d": {"electrons_per_atom": 4.2, "centre_eV": -1.85, "lower_mark_eV": -3.6, "upper_mark_eV": -0.4}, "W 5d": {"electrons_per_atom": 4.9, "centre_eV": -1.96, "lower_mark_eV": -3.6, "upper_mark_eV": -0.5}, "Mo 4d": {"electrons_per_atom": 5.3, "centre_eV": -1.86, "lower_mark_eV": -3.5, "upper_mark_eV": -0.5}}, "states_at_the_fermi_level_per_eV_per_atom": 0.93, "mean_states_per_eV_per_atom_in_ranges_from_the_fermi_level": {"−1.5 to 0 eV": 1.31, "−0.3 to 0 eV": 1.12, "0 to 0.3 eV": 0.78, "0 to 1.5 eV": 0.53}, "shares_at_the_fermi_level_percent": {"Nb 4d": 67, "W 5d": 13, "Mo 4d": 6, "the rest": 15}, "states_at_the_fermi_level_per_eV_per_atom_of_its_element": {"Nb 4d": 0.85, "W 5d": 0.64, "Mo 4d": 0.61}}, "structure": {"cell": {"a": 13.438, "b": 4.62, "c": 7.097, "beta": 120.15}, "sites": [["Nb", "4i", 0.0943, 0, 0.4509], ["Nb", "4i", 0.1801, 0, 0.9158], ["Nb", "4i", 0.3639, 0, 0.8147], ["Nb", "4i", 0.4511, 0, 0.2753], ["W", "4i", 0.2739, 0, 0.3649], ["Mo", "2a", 0, 0, 0]], "relaxed_in": "r²SCAN", "starting_structure": "a calculated one from the Alexandria database"}, "ground_state": {"method": "r²SCAN", "program": "our DFT code", "energy_above_hull_meV_per_atom": 8, "magnetic_order": "none"}, "notes_on_the_results": {"notes": ["Within 1.5 eV of the Fermi level the density of states, per eV and atom and averaged over about 0.1 eV, is highest (1.75) at −0.55 eV. It stays above half of that from −2.12 to +0.08 eV, which reaches beyond those 1.5 eV. Within 1.5 eV of the Fermi level it is lowest (0.42) at +0.85 eV."]}, "run_times": {"this_property": ["Our DFT code, r²SCAN single point with density of states (11 atoms, 384 k-points, 2,475-point k-mesh for the density of states): 67 s on 16 vCPUs (AMD EPYC)."]}}